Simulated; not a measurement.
{"formula": "Ta3W2Ru", "space_group": "P4/mmm", "property": "plasma frequency and Fermi velocity", "method": {"name": "r²SCAN", "program": "The DFT code and BoltzTraP2 26.3.1", "known_error": "In our tests on 28 metals, its plasma frequencies missed the measured ones by 13% in the median and were mostly too high, most of all in the magnets Fe and FeSn, at 1.7 and 2.6 times the measured."}, "notes": ["BoltzTraP2 interpolated the bands from 1265 irreducible k-points. The sums over the Fermi surface are at 300 K, without spin–orbit coupling. The plasma frequency is Drude's, unscreened. All electrons are taken to have one mean free path λ, which isn't calculated. Correlations that make electrons heavier are left out."], "values": {"plasma_frequency_eV": 5.04, "rms_fermi_velocity_1e5_m_per_s": 5.9, "resistivity_times_mean_free_path_1e-16_ohm_m2": 12.6, "lowest_plasma_frequency_eV": 4.49, "highest_plasma_frequency_eV": 5.3, "resistivity_times_mean_free_path_along_best_axis_1e-16_ohm_m2": 11.6, "resistivity_times_mean_free_path_along_worst_axis_1e-16_ohm_m2": 15.2}, "structure": {"cell": {"a": 3.2, "c": 9.646}, "sites": [["Ta", "1a", 0, 0, 0], ["Ta", "2g", 0, 0, 0.3343], ["W", "2h", 0.5, 0.5, 0.1693], ["Ru", "1d", 0.5, 0.5, 0.5]], "relaxed_in": "r²SCAN", "starting_structure": "a calculated one from the Open Quantum Materials Database"}, "ground_state": {"method": "r²SCAN", "program": "dft", "energy_above_hull_meV_per_atom": 11, "magnetic_order": "none"}, "notes_on_the_results": {"notes": ["The plasma frequency is 5.30 eV in the ab plane and 4.49 along c, with a root mean square of 5.04. On their own k-mesh, these sums have 0.46 states per eV and atom at the Fermi level.", "The resistivity times λ is 11.6 × 10⁻¹⁶ Ω m² in the ab plane and 15.2 along c, with a harmonic mean of 12.6."]}, "run_times": {"this_property": ["r²SCAN single point with band energies, 5 runs (6 atoms, 432 k-points): from 11 s (bands at 84 k-points) to 23 s (bands at 320 k-points) on 4 vCPUs (AMD EPYC), summing to 91 s.", "r²SCAN single point with band energies, 2 runs (6 atoms, 432 k-points): 9 s (bands at 484 k-points) and 12 s (bands at 1,265 k-points) on 16 vCPUs (AMD EPYC).", "BoltzTraP2, band interpolation and Boltzmann transport, 4 runs (6 atoms, 8 bands): from 7 s (198 irreducible k-points) to 18 s (1,265 irreducible k-points) on 4 vCPUs (Intel Xeon), summing to 41 s.", "Together these used 14 vCPU-minutes."]}}